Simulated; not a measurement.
{"formula": "Ti2ON2", "space_group": "P1", "property": "orbital make-up of the electronic states", "method": {"name": "r²SCAN, with Löwdin's projections of the states", "program": "our DFT code", "known_error": "In our tests on 61 crystals, our DFT code and VASP agreed within 0.05 eV on a centre and 1 point on a share nine times in ten, but another choice of orbitals often changes a share by 10 to 60% of itself, and typically moves a centre by 0.1 eV, or by 0.3 for an early metal's d and 0.7 for a metal's p."}, "notes": ["Our DFT code projects the states on free atoms' orbitals, made orthogonal by Löwdin's method, and our own script averages over energy, so counts and shares are approximate.", "A shell's centre is the mean energy of the middle 80% of its filled states, over all its element's atoms, and its marks are the means around their 10% and 90% points. Its count includes its share of the bonds, so a formally empty shell has one too.", "What a shell has below the lowest energy that is counted, as in the 2s bands of N, O and F, is left out, so its count can be short.", "Energies are from the valence-band top, and states are counted down to −12 eV. A shell may have gaps between its marks, so its centre is a mean and needn't be a level. Weight in a distant band can pull a mark far out, and the centre too.", "The shares of the highest filled and the lowest empty state are means over any states that are degenerate with them. Those within 0.3 eV can differ, since a flatter band nearby can outweigh that state.", "The rest of the states lies in shells that aren't named, such as most elements' outer s, or in no orbital, as between the atoms. Most metals' empty p shells aren't projected on, so their neighbours' counts and shares take in part of that weight.", "The remaining notes are on the crystal's structure and ground state.", "The gap in r²SCAN is typically 20 to 30% too narrow, by our tests."], "values": {"filled_shells": {"Ti 3d": {"electrons_per_atom": 2.1, "centre_eV": -3.31, "lower_mark_eV": -5.2, "upper_mark_eV": -1.2}, "O 2p": {"electrons_per_atom": 4.9, "centre_eV": -4.08, "lower_mark_eV": -5.5, "upper_mark_eV": -1.6}, "N 2p": {"electrons_per_atom": 4.1, "centre_eV": -2.57, "lower_mark_eV": -4.7, "upper_mark_eV": -0.8}}, "shares_within_0.3_eV_of_the_valence_band_top_percent": {"N 2p": 71, "Ti 3d": 15, "O 2p": 11, "the rest": 3}, "shares_within_0.3_eV_of_the_conduction_band_bottom_percent": {"Ti 3d": 91, "N 2p": 5, "O 2p": 2, "the rest": 1}, "shares_of_the_highest_filled_state_percent": {"N 2p": 72, "O 2p": 16, "Ti 3d": 10, "the rest": 2}, "shares_of_the_lowest_empty_state_percent": {"Ti 3d": 91, "N 2p": 6, "O 2p": 2, "the rest": 1}}, "structure": {"cell": {"a": 8.152, "b": 8.166, "c": 8.168, "alpha": 109.64, "beta": 109.36, "gamma": 109.34}, "sites": [["Ti", "1a", 0, 0, 0], ["Ti", "1a", 0.0066, 0.5114, 0.4991], ["Ti", "1a", 0.0389, 0.284, 0.8324], ["Ti", "1a", 0.2178, 0.2491, 0.5393], ["Ti", "1a", 0.2476, 0.0468, 0.7813], ["Ti", "1a", 0.2645, 0.5508, 0.2962], ["Ti", "1a", 0.2996, 0.8408, 0.0394], ["Ti", "1a", 0.4661, 0.803, 0.7546], ["Ti", "1a", 0.5017, 0.5783, 0.0769], ["Ti", "1a", 0.5156, 0.0874, 0.5799], ["Ti", "1a", 0.5618, 0.3053, 0.3326], ["Ti", "1a", 0.7148, 0.7567, 0.5475], ["Ti", "1a", 0.7447, 0.042, 0.2793], ["Ti", "1a", 0.7715, 0.5563, 0.7951], ["Ti", "1a", 0.8152, 0.3433, 0.0517], ["Ti", "1a", 0.9766, 0.8074, 0.2547], ["O", "1a", 0.2537, 0.593, 0.0643], ["O", "1a", 0.27, 0.5064, 0.5253], ["O", "1a", 0.2968, 0.0932, 0.0651], ["O", "1a", 0.4807, 0.3252, 0.5598], ["O", "1a", 0.5344, 0.0872, 0.8448], ["O", "1a", 0.7114, 0.543, 0.0214], ["O", "1a", 0.7695, 0.8217, 0.3404], ["O", "1a", 0.992, 0.2889, 0.568], ["N", "1a", 0.0267, 0.2756, 0.0677], ["N", "1a", 0.0333, 0.5958, 0.3037], ["N", "1a", 0.0336, 0.7691, 0.026], ["N", "1a", 0.2129, 0.7736, 0.7537], ["N", "1a", 0.2209, 0.9995, 0.5196], ["N", "1a", 0.3086, 0.3234, 0.8346], ["N", "1a", 0.4837, 0.4964, 0.2782], ["N", "1a", 0.4925, 0.8222, 0.5199], ["N", "1a", 0.5252, 0.0426, 0.3333], ["N", "1a", 0.5344, 0.8113, 0.0192], ["N", "1a", 0.7196, 0.7817, 0.8032], ["N", "1a", 0.7469, 0.2697, 0.2393], ["N", "1a", 0.7953, 0.3085, 0.7802], ["N", "1a", 0.8066, 0.5525, 0.5675], ["N", "1a", 0.9827, 0.0069, 0.7388], ["N", "1a", 0.9983, 0.0599, 0.2573]], "relaxed_in": "r²SCAN", "starting_structure": "a calculated one from the Materials Project"}, "ground_state": {"method": "r²SCAN", "program": "our DFT code", "energy_above_hull_meV_per_atom": 63, "magnetic_order": "none"}, "run_times": {"this_property": ["Our DFT code, r²SCAN single point with density of states (40 atoms, 4×4×4 k-mesh, 9×9×9 k-mesh for the density of states): 28 min on 16 vCPUs (Intel Xeon)."]}}